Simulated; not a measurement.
{"formula": "InGa3Sb4", "space_group": "P-43m", "property": "spin–orbit splittings at the band edges", "method": {"name": "r²SCAN with spin–orbit coupling", "program": "dft", "known_error": "In our tests on 11 semiconductors with no atom heavier than tellurium, r²SCAN's split-off energies were typically 5% under the measured ones (in Carrier and Wei, arXiv:cond-mat/0403409), while its gaps are usually too narrow, and its spin splittings have had only one test against measurement (Sakano et al., arXiv:1205.3005)."}, "notes": ["The bands, and so the gap, were made self-consistent with spin–orbit coupling, with no atom moved.", "The remaining notes are on the crystal's structure and ground state.", "With spin–orbit coupling a gap in r²SCAN+rVV10 is usually too narrow, so it needn't be nearer the real one than the gap without."], "caution": "The crystal's structure or ground state is in some doubt; see the notes after the results.", "structure": {"cell": {"a": 6.211}, "sites": [["In", "1a", 0, 0, 0], ["Ga", "3c", 0, 0.5, 0.5], ["Sb", "4e", 0.2583, 0.2583, 0.2583]], "relaxed_in": "r²SCAN+rVV10", "starting_structure": "an ordered model of a disordered alloy, made by putting other elements into a structure from the Materials Project or the Crystallography Open Database and relaxing it with the learned potential PET-OMat"}, "values": {"r²SCAN_gap_without_the_coupling_eV": 0.2, "r²SCAN_gap_with_the_coupling_eV": 0.0}, "measured": ["Measured on Ga0.75In0.25Sb (alloy, F-43m): band gap 0.5 eV (polycrystal, 300 K, electrical and optical)."], "ground_state": {"method": "r²SCAN+rVV10", "program": "dft", "energy_above_hull_meV_per_atom": 14, "magnetic_order": "none"}, "notes_on_the_results": {"notes": ["With the coupling any gap is under 0.05 eV in this functional, so there are no band edges to tell of.", "HSE06 with the coupling keeps a gap, of 0.28 eV.", "The remaining notes are on the crystal's structure and ground state.", "In r²SCAN+rVV10, a gap as narrow as this crystal's is often half the real one, or less."]}, "run_times": {"this_property": ["r²SCAN single point, 2 runs (8 atoms): 6 s (54 k-points) and 9 s (256 k-points) on 4 vCPUs (AMD EPYC).", "r²SCAN single point with band energies, 3 runs (8 atoms, 5×5×5 k-mesh): from 7 s (bands at 2 k-points) to 12 s (bands at 36 k-points) on 4 vCPUs (AMD EPYC), summing to 27 s.", "r²SCAN+SOC single point with band energies (8 atoms, 54 k-points, with a search for the band edges over many further k-points): 21 s on 16 vCPUs (AMD EPYC).", "Together these used 8.4 vCPU-minutes."]}}